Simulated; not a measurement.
{"formula": "Y3Pt4Ge2", "space_group": "C2/m", "property": "electric field gradients and quadrupole couplings", "method": {"name": "r²SCAN", "program": "dft", "known_error": "These runs use's own PAW data, which differ from the ground state's."}, "notes": ["The gradients are for atoms at rest. Vzz is the tensor's principal value of largest size. A coupling is the size of eQVzz/h, for the isotope's tabulated quadrupole moment Q (Stone, IAEA, INDC(NDS)-0833, 2021). A site's number counts its element's sites in the structure's order.", "Spin–orbit coupling is left out, which can move the gradients at and beside Pt. In our tests it moved some heavy elements' by next to nothing, and Bi's in Bi₂Se₃ by over half."], "caution": "Some of these results are doubtful; see the notes after them.", "structure": {"cell": {"a": 10.41, "b": 4.351, "c": 8.569, "beta": 113.32}, "sites": [["Y", "2a", 0, 0, 0], ["Y", "4i", 0.3601, 0, 0.3101], ["Pt", "4i", 0.0901, 0, 0.4107], ["Pt", "4i", 0.2806, 0, 0.9262], ["Ge", "4i", 0.3431, 0, 0.6757]], "relaxed_in": "r²SCAN", "starting_structure": "a calculated one from the Alexandria database"}, "values": {"sites": {"Y1": {"Vzz_1e21_V_per_m2": -5.61, "asymmetry": 0.11}, "Y2": {"Vzz_1e21_V_per_m2": 3.76, "asymmetry": 0.06}, "Pt1": {"Vzz_1e21_V_per_m2": 26.9, "asymmetry": 0.17, "Vzz_axis": "towards a neighbouring Ge"}, "Pt2": {"Vzz_1e21_V_per_m2": 38.3, "asymmetry": 0.37, "Vzz_axis": "at 86° to its shortest bond (to Ge)"}, "Ge": {"Vzz_1e21_V_per_m2": 13.0, "asymmetry": 0.24, "isotope": "73Ge", "quadrupole_coupling_size_MHz": 61.5, "highest_NQR_line_MHz": 10.2}}}, "ground_state": {"method": "r²SCAN", "program": "dft", "energy_above_hull_meV_per_atom": 31, "magnetic_order": "none"}, "notes_on_the_results": {"notes": ["By Löwdin's projections in the DFT code, Pt1's d orbitals hold 9.00 electrons, and dxy + dx²−y² − (dxz + dyz)/2 − dz² is −0.02, with z along the axis of Vzz; Pt2's d orbitals hold 9.05 electrons, and dxy + dx²−y² − (dxz + dyz)/2 − dz² is −0.10, with z along the axis of Vzz. These counts move charge from anions to cations, so they compare only between sites with like neighbours, and to about 0.03 electron. A positive imbalance makes Vzz more positive, but uneven p orbitals, which aren't counted, often outweigh it.", "The gradient at Pt1 and Pt2 is what is left of large parts that cancel.", "At Y1, Y2 and Ge, a coarser mesh of k-points may change the gradient by up to a quarter, or by 0.04 × 10²¹ V/m² where it is small.", "We haven't compared a gradient at Pt1 and Pt2 with measurement, so the known error doesn't cover it."]}, "run_times": {"this_property": ["r²SCAN single point with electric field gradients (9 atoms, 2,304 k-points): 58 s on 16 vCPUs (Intel Xeon).", "r²SCAN single point with electric field gradients on a coarser k-mesh as a check (9 atoms, 1,152 k-points): 1.7 min on 4 vCPUs (Intel Xeon).", "r²SCAN single point (9 atoms, 576 k-points): 19 s on 16 vCPUs (AMD EPYC).", "Together these used 27 vCPU-minutes."]}}